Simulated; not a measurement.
{"formula": "Na2Li2OsO6", "space_group": "P-31m", "property": "effective masses", "method": {"name": "r²SCAN without spin–orbit coupling or phonons, as the bare bands' conductivity masses, averaged over each edge's carriers at 300 K", "program": "The DFT code and BoltzTraP2 26.3.1"}, "notes": ["A carrier's mass is the harmonic mean over directions.", "The distance to the next band is the least at one k-point, among the states within 0.1 eV of the edge.", "Spin–orbit coupling on its heavy atoms can change the masses markedly.", "Values are capped at 50 mₑ. A heavier mass is only rough, and the interpolation's noise can make it far too light.", "Coordinates of k are in the reciprocal axes of the conventional cell.", "The remaining notes are on the crystal's structure and ground state.", "The gap in r²SCAN is typically 20 to 30% too narrow, by our tests."], "caution": "Some of these results are doubtful; see the notes after them.", "structure": {"cell": {"a": 5.036, "c": 5.302}, "sites": [["Na", "2c", "1/3", "2/3", 0], ["Li", "2d", "1/3", "2/3", 0.5], ["Os", "1b", 0, 0, 0.5], ["O", "6k", 0.3024, 0, 0.3014]], "relaxed_in": "r²SCAN", "starting_structure": "a calculated one from the Alexandria database"}, "values": {"electron_mass_mₑ": 1.9, "electron_masses_by_direction_mₑ": {"in the ab plane": 1.9, "along c": 1.7}, "electron_density_of_states_mass_mₑ": 2.2, "effective_density_of_conduction_states_at_300_K_per_cm3": 8.2e+19, "conduction_bottom_at": "Γ", "distance_to_the_next_conduction_band_eV": 0.35, "hole_mass_mₑ": 4.8, "hole_masses_by_direction_mₑ": {"in the ab plane": 3.3, "along c": "over 50"}, "hole_density_of_states_mass_mₑ": 12, "effective_density_of_valence_states_at_300_K_per_cm3": 1.1e+21, "valence_top_at": "near k = (0.66, −0.31, 0.12)", "distance_to_the_next_valence_band_eV": 0.07}, "ground_state": {"method": "r²SCAN", "program": "dft", "energy_above_hull_meV_per_atom": 11, "magnetic_order": "none"}, "notes_on_the_results": {"notes": ["Holes, whose edge lies at a point near k = (0.66, −0.31, 0.12): 3.28 mₑ in the ab plane and 55 along c, with a harmonic mean of 4.78. Their density-of-states mass, with all bands and valleys, is 12.3 mₑ. At the edge's own wavevector, the next band lies 0.21 eV lower. Among the states within 0.1 eV of the edge, that vertical distance falls to about 0.07 eV."], "on_the_method": {"known_error": "We have no test on bands as narrow as its holes', whose masses depend strongly on the functional, and whose real carriers often hop as small polarons."}}, "run_times": {"this_property": ["r²SCAN single point with band energies, 3 runs (11 atoms, 96 k-points): from 3 s (bands at 1 k-point) to 5 s (bands at 65 k-points) on 4 vCPUs (AMD EPYC), summing to 12 s.", "r²SCAN single point with band energies, 3 runs (11 atoms, 96 k-points): from 8 s (bands at 276 k-points) to 11 s (bands at 320 k-points) on 16 vCPUs (Intel Xeon), summing to 29 s.", "BoltzTraP2, band interpolation and Boltzmann transport (11 atoms, 7 bands, 354 irreducible k-points): 8 s on 4 vCPUs (AMD EPYC).", "Together these used 9.1 vCPU-minutes."]}}